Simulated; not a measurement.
{"formula": "Na2PdPtO4", "space_group": "P2/m", "property": "spin–orbit splittings at the band edges", "method": {"name": "r²SCAN with spin–orbit coupling", "program": "dft", "known_error": "In our tests on 11 semiconductors with no atom heavier than tellurium, r²SCAN's split-off energies were typically 5% under the measured ones (in Carrier and Wei, arXiv:cond-mat/0403409), while its gaps are usually too narrow, and its spin splittings have had only one test against measurement (Sakano et al., arXiv:1205.3005)."}, "notes": ["The bands, and so the gap, were made self-consistent with spin–orbit coupling, with no atom moved.", "The crystal has an inversion, which with time reversal keeps every level twofold, so no band's spins are split.", "Coordinates of k are in the reciprocal axes of the conventional cell.", "The remaining notes are on the crystal's structure and ground state.", "In our tests on compounds of Rh, Ir, Pd, Pt or Au with oxygen or a halogen, the gap in r²SCAN was typically 30 to 50% narrower than HSE06's, which may itself be too wide."], "values": {"r²SCAN_gap_without_the_coupling_eV": 1.27, "r²SCAN_gap_with_the_coupling_eV": 1.26, "valence_top_at": "near k = (0.51, 0, −0.3)", "conduction_bottom_at": "near k = (0, 0.3, 0.5)", "valence_spin_splitting_meV": 0, "valence_spin_splitting_coefficient_α_eV_Å": 0, "conduction_spin_splitting_meV": 0, "conduction_spin_splitting_coefficient_α_eV_Å": 0}, "structure": {"cell": {"a": 5.859, "b": 3.043, "c": 5.995, "beta": 116.22}, "sites": [["Na", "1a", 0, 0, 0], ["Na", "1h", 0.5, 0.5, 0.5], ["Pd", "1c", 0, 0, 0.5], ["Pt", "1e", 0.5, 0.5, 0], ["O", "2m", 0.431, 0, 0.1861], ["O", "2n", 0.1237, 0.5, 0.754]], "relaxed_in": "r²SCAN", "starting_structure": "a calculated one from the Alexandria database"}, "ground_state": {"method": "r²SCAN", "program": "dft", "energy_above_hull_meV_per_atom": 32, "magnetic_order": "none"}, "notes_on_the_results": {"notes": ["Without the coupling, neither edge is a threefold level that lies clear of the other bands, so no split-off energy is given."]}, "run_times": {"this_property": ["r²SCAN+SOC single point with band energies (8 atoms, 100 k-points, with a search for the band edges over many further k-points): 7 s on 16 vCPUs (Intel Xeon)."]}}